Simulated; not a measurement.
{"series": "Core levels after adsorption of PhSH on amorphous SiO₂", "what_changes": "how the surface is ended", "about": "These values are gathered from the members' own records, and the series may have further members that aren't given here. A pair of members is compared in the methods that have both. The methods disagree on it if two put it in opposite orders, each by more than any stated margin, and it's otherwise too close to tell if one is within that margin. Signs are counted likewise. A percentage is null where the mean size is within the margin. Agreement between methods doesn't show that they're right.", "quantities": [{"quantity": "S 2p3/2 binding energy from the clean face's vacuum level, in eV", "methods_and_checks": ["Plane-wave PAW DFT in VASP 6.6.1, as the difference of total energies with and without a core hole, corrected on a surface for the hole's periodic images. Each functional takes the same structure, which r²SCAN+rVV10 in our DFT code relaxed, mostly from a learned potential's proposal. Each element's binding energies are tied to one measured line, so the functionals' agreement on their size shows little, and it's their changes between members that test them. The runs have a frozen core, and on our test molecules r²SCAN's 2p shifts of Al, Si, P and S were on average 6 to 7% larger than all-electron PySCF's, by up to 0.6 eV, and some metals' were off by as large a share or more. A small shift whose initial- and final-state parts nearly cancel can be off by a larger one. A member with unlike atoms of an element gives the sort that its note names. Unless the quantity names an element, that atom can be of another element from one member to the next, as the one that binds comes first. Outside metals each face has its own zero, its vacuum level, so a change of binding energy between faces includes that of their potentials, and spectra wouldn't show it as it stands. Members can differ in their site and coverage, and their own records have the known errors."], "members": [{"member": "amorphous SiO₂ with 4.1 Si–CH₃ per nm²", "note": "2p3/2 of S in PhSH (which has no bond to the surface), bonded to H and C; its sort is unchecked against measurements", "r²SCAN": 168.32, "HSE06": 168.33, "PBEsol": 168.3}, {"member": "amorphous SiO₂ with 4.1 OH per nm²", "note": "2p3/2 of S in PhSH (which has no bond to the surface), bonded to H and C; its sort is unchecked against measurements", "r²SCAN": 169.08, "HSE06": 169.11, "PBEsol": 169.08}, {"member": "dried amorphous SiO₂, with strained, exposed Si and 1.4 free OH per nm²", "note": "2p3/2 of S in PhSH, bonded to H and C, and to Si of the surface; its sort is unchecked against measurements", "r²SCAN": 170.87, "HSE06": 170.96, "PBEsol": 170.81}], "agreement": {"margin": 0.1, "all methods": {"on_each_member's_sign": {"agree": 3, "disagree": 0}, "on_each_pair's_order": {"agree": 3, "disagree": 0}}, "HSE06 against r²SCAN": {"on_each_member's_sign": {"agree": 3, "disagree": 0}, "on_each_pair's_order": {"agree": 3, "disagree": 0}, "mean_difference": 0.0433, "mean_absolute_difference_as_percent_of_the_mean_size": 0.0, "mean_absolute_difference_in_changes_between_members_as_percent_of_their_mean_size": 3.1}, "PBEsol against r²SCAN": {"on_each_member's_sign": {"agree": 3, "disagree": 0}, "on_each_pair's_order": {"agree": 3, "disagree": 0}, "mean_difference": -0.0267, "mean_absolute_difference_as_percent_of_the_mean_size": 0.0, "mean_absolute_difference_in_changes_between_members_as_percent_of_their_mean_size": 2.4}}}, {"quantity": "shift from free PhSH's S bonded to H and C, in eV", "methods_and_checks": ["Plane-wave PAW DFT in VASP 6.6.1, as the difference of total energies with and without a core hole, corrected on a surface for the hole's periodic images. Each functional takes the same structure, which r²SCAN+rVV10 in our DFT code relaxed, mostly from a learned potential's proposal. Each element's binding energies are tied to one measured line, so the functionals' agreement on their size shows little, and it's their changes between members that test them. The runs have a frozen core, and on our test molecules r²SCAN's 2p shifts of Al, Si, P and S were on average 6 to 7% larger than all-electron PySCF's, by up to 0.6 eV, and some metals' were off by as large a share or more. A small shift whose initial- and final-state parts nearly cancel can be off by a larger one. A member with unlike atoms of an element gives the sort that its note names. Unless the quantity names an element, that atom can be of another element from one member to the next, as the one that binds comes first. Outside metals each face has its own zero, its vacuum level, so a change of binding energy between faces includes that of their potentials, and spectra wouldn't show it as it stands. Members can differ in their site and coverage, and their own records have the known errors."], "members": [{"member": "amorphous SiO₂ with 4.1 Si–CH₃ per nm²", "note": "2p3/2 of S in PhSH (which has no bond to the surface), bonded to H and C; counted from free PhSH's S bonded to H and C; its sort is unchecked against measurements", "r²SCAN": -1.09, "HSE06": -1.1, "PBEsol": -1.14}, {"member": "amorphous SiO₂ with 4.1 OH per nm²", "note": "2p3/2 of S in PhSH (which has no bond to the surface), bonded to H and C; counted from free PhSH's S bonded to H and C; its sort is unchecked against measurements", "r²SCAN": -0.32, "HSE06": -0.32, "PBEsol": -0.36}, {"member": "dried amorphous SiO₂, with strained, exposed Si and 1.4 free OH per nm²", "note": "2p3/2 of S in PhSH, bonded to H and C, and to Si of the surface; counted from free PhSH's S bonded to H and C; its sort is unchecked against measurements", "r²SCAN": 1.47, "HSE06": 1.54, "PBEsol": 1.37}], "agreement": {"margin": 0.1, "all methods": {"on_each_member's_sign": {"agree": 3, "disagree": 0}, "on_each_pair's_order": {"agree": 3, "disagree": 0}}, "HSE06 against r²SCAN": {"on_each_member's_sign": {"agree": 3, "disagree": 0}, "on_each_pair's_order": {"agree": 3, "disagree": 0}, "mean_difference": 0.02, "mean_absolute_difference_as_percent_of_the_mean_size": 2.8, "mean_absolute_difference_in_changes_between_members_as_percent_of_their_mean_size": 3.1}, "PBEsol against r²SCAN": {"on_each_member's_sign": {"agree": 3, "disagree": 0}, "on_each_pair's_order": {"agree": 3, "disagree": 0}, "mean_difference": -0.0633, "mean_absolute_difference_as_percent_of_the_mean_size": 6.6, "mean_absolute_difference_in_changes_between_members_as_percent_of_their_mean_size": 2.3}}}, {"quantity": "C 1s binding energy from the clean face's vacuum level, in eV", "methods_and_checks": ["Plane-wave PAW DFT in VASP 6.6.1, as the difference of total energies with and without a core hole, corrected on a surface for the hole's periodic images. Each functional takes the same structure, which r²SCAN+rVV10 in our DFT code relaxed, mostly from a learned potential's proposal. Each element's binding energies are tied to one measured line, so the functionals' agreement on their size shows little, and it's their changes between members that test them. The runs have a frozen core, and on our test molecules r²SCAN's 2p shifts of Al, Si, P and S were on average 6 to 7% larger than all-electron PySCF's, by up to 0.6 eV, and some metals' were off by as large a share or more. A small shift whose initial- and final-state parts nearly cancel can be off by a larger one. A member with unlike atoms of an element gives the sort that its note names. Unless the quantity names an element, that atom can be of another element from one member to the next, as the one that binds comes first. Outside metals each face has its own zero, its vacuum level, so a change of binding energy between faces includes that of their potentials, and spectra wouldn't show it as it stands. Members can differ in their site and coverage, and their own records have the known errors."], "members": [{"member": "amorphous SiO₂ with 4.1 Si–CH₃ per nm²", "note": "1s of C in PhSH (which has no bond to the surface), bonded to 2 C and S; its sort is unchecked against measurements", "r²SCAN": 290.1, "HSE06": 290.15, "PBEsol": 290.15}, {"member": "amorphous SiO₂ with 4.1 OH per nm²", "note": "1s of C in PhSH (which has no bond to the surface), bonded to 2 C and S; its sort is unchecked against measurements", "r²SCAN": 290.6, "HSE06": 290.64, "PBEsol": 290.64}, {"member": "dried amorphous SiO₂, with strained, exposed Si and 1.4 free OH per nm²", "note": "1s of C in PhSH, bonded to 2 C and S; its sort is unchecked against measurements", "r²SCAN": 291.74, "HSE06": 291.81, "PBEsol": 291.77}], "agreement": {"margin": 0.1, "all methods": {"on_each_member's_sign": {"agree": 3, "disagree": 0}, "on_each_pair's_order": {"agree": 3, "disagree": 0}}, "HSE06 against r²SCAN": {"on_each_member's_sign": {"agree": 3, "disagree": 0}, "on_each_pair's_order": {"agree": 3, "disagree": 0}, "mean_difference": 0.0533, "mean_absolute_difference_as_percent_of_the_mean_size": 0.0, "mean_absolute_difference_in_changes_between_members_as_percent_of_their_mean_size": 1.8}, "PBEsol against r²SCAN": {"on_each_member's_sign": {"agree": 3, "disagree": 0}, "on_each_pair's_order": {"agree": 3, "disagree": 0}, "mean_difference": 0.04, "mean_absolute_difference_as_percent_of_the_mean_size": 0.0, "mean_absolute_difference_in_changes_between_members_as_percent_of_their_mean_size": 1.2}}}, {"quantity": "shift from free PhSH's C bonded to 2 C and S, in eV", "methods_and_checks": ["Plane-wave PAW DFT in VASP 6.6.1, as the difference of total energies with and without a core hole, corrected on a surface for the hole's periodic images. Each functional takes the same structure, which r²SCAN+rVV10 in our DFT code relaxed, mostly from a learned potential's proposal. Each element's binding energies are tied to one measured line, so the functionals' agreement on their size shows little, and it's their changes between members that test them. The runs have a frozen core, and on our test molecules r²SCAN's 2p shifts of Al, Si, P and S were on average 6 to 7% larger than all-electron PySCF's, by up to 0.6 eV, and some metals' were off by as large a share or more. A small shift whose initial- and final-state parts nearly cancel can be off by a larger one. A member with unlike atoms of an element gives the sort that its note names. Unless the quantity names an element, that atom can be of another element from one member to the next, as the one that binds comes first. Outside metals each face has its own zero, its vacuum level, so a change of binding energy between faces includes that of their potentials, and spectra wouldn't show it as it stands. Members can differ in their site and coverage, and their own records have the known errors."], "members": [{"member": "amorphous SiO₂ with 4.1 Si–CH₃ per nm²", "note": "1s of C in PhSH (which has no bond to the surface), bonded to 2 C and S; counted from free PhSH's C bonded to 2 C and S; its sort is unchecked against measurements", "r²SCAN": -1.04, "HSE06": -1.06, "PBEsol": -1.09}, {"member": "amorphous SiO₂ with 4.1 OH per nm²", "note": "1s of C in PhSH (which has no bond to the surface), bonded to 2 C and S; counted from free PhSH's C bonded to 2 C and S; its sort is unchecked against measurements", "r²SCAN": -0.55, "HSE06": -0.57, "PBEsol": -0.61}, {"member": "dried amorphous SiO₂, with strained, exposed Si and 1.4 free OH per nm²", "note": "1s of C in PhSH, bonded to 2 C and S; counted from free PhSH's C bonded to 2 C and S; its sort is unchecked against measurements", "r²SCAN": 0.59, "HSE06": 0.6, "PBEsol": 0.52}], "agreement": {"margin": 0.1, "all methods": {"on_each_member's_sign": {"agree": 3, "disagree": 0}, "on_each_pair's_order": {"agree": 3, "disagree": 0}}, "HSE06 against r²SCAN": {"on_each_member's_sign": {"agree": 3, "disagree": 0}, "on_each_pair's_order": {"agree": 3, "disagree": 0}, "mean_difference": -0.01, "mean_absolute_difference_as_percent_of_the_mean_size": 2.3, "mean_absolute_difference_in_changes_between_members_as_percent_of_their_mean_size": 1.8}, "PBEsol against r²SCAN": {"on_each_member's_sign": {"agree": 3, "disagree": 0}, "on_each_pair's_order": {"agree": 3, "disagree": 0}, "mean_difference": -0.06, "mean_absolute_difference_as_percent_of_the_mean_size": 8.3, "mean_absolute_difference_in_changes_between_members_as_percent_of_their_mean_size": 1.2}}}, {"quantity": "shift from free PhSH's C bonded to H and 2 C, in eV", "methods_and_checks": ["Plane-wave PAW DFT in VASP 6.6.1, as the difference of total energies with and without a core hole, corrected on a surface for the hole's periodic images. Each functional takes the same structure, which r²SCAN+rVV10 in our DFT code relaxed, mostly from a learned potential's proposal. Each element's binding energies are tied to one measured line, so the functionals' agreement on their size shows little, and it's their changes between members that test them. The runs have a frozen core, and on our test molecules r²SCAN's 2p shifts of Al, Si, P and S were on average 6 to 7% larger than all-electron PySCF's, by up to 0.6 eV, and some metals' were off by as large a share or more. A small shift whose initial- and final-state parts nearly cancel can be off by a larger one. A member with unlike atoms of an element gives the sort that its note names. Unless the quantity names an element, that atom can be of another element from one member to the next, as the one that binds comes first. Outside metals each face has its own zero, its vacuum level, so a change of binding energy between faces includes that of their potentials, and spectra wouldn't show it as it stands. Members can differ in their site and coverage, and their own records have the known errors."], "members": [{"member": "amorphous SiO₂ with 4.1 Si–CH₃ per nm²", "note": "1s of C in PhSH (which has no bond to the surface), bonded to H and 2 C; counted from free PhSH's C bonded to H and 2 C (the mean of 5 such atoms, at 290.27 eV in r²SCAN, which lie from 290.09 to 290.37); its sort is unchecked against measurements", "r²SCAN": -1.12, "HSE06": -1.14, "PBEsol": -1.16}, {"member": "amorphous SiO₂ with 4.1 OH per nm²", "note": "1s of C in PhSH (which has no bond to the surface), bonded to H and 2 C; counted from free PhSH's C bonded to H and 2 C (the one at 290.37 eV in r²SCAN, 1.39 and 1.39 Å from its heavy neighbours); its sort is unchecked against measurements. Of its like atoms that share a line, only the one with the hole gives the shift. They differ in the gas, so a step to another member can include a change of atom.", "r²SCAN": -0.74, "HSE06": -0.76, "PBEsol": -0.79}, {"member": "dried amorphous SiO₂, with strained, exposed Si and 1.4 free OH per nm²", "note": "1s of C in PhSH, bonded to H and 2 C; counted from free PhSH's C bonded to H and 2 C (the one at 290.36 eV in r²SCAN, 1.39 and 1.39 Å from its heavy neighbours); its sort is unchecked against measurements. Of its like atoms that share a line, only the one with the hole gives the shift. They differ in the gas, so a step to another member can include a change of atom.", "r²SCAN": 0.42, "HSE06": 0.4, "PBEsol": 0.38}], "agreement": {"margin": 0.1, "all methods": {"on_each_member's_sign": {"agree": 3, "disagree": 0}, "on_each_pair's_order": {"agree": 3, "disagree": 0}}, "HSE06 against r²SCAN": {"on_each_member's_sign": {"agree": 3, "disagree": 0}, "on_each_pair's_order": {"agree": 3, "disagree": 0}, "mean_difference": -0.02, "mean_absolute_difference_as_percent_of_the_mean_size": 2.6, "mean_absolute_difference_in_changes_between_members_as_percent_of_their_mean_size": 0.0}, "PBEsol against r²SCAN": {"on_each_member's_sign": {"agree": 3, "disagree": 0}, "on_each_pair's_order": {"agree": 3, "disagree": 0}, "mean_difference": -0.0433, "mean_absolute_difference_as_percent_of_the_mean_size": 5.7, "mean_absolute_difference_in_changes_between_members_as_percent_of_their_mean_size": 0.6}}}]}